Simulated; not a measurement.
{"formula": "CsIrCl6", "space_group": "R-3m", "property": "band gap", "method": {"name": "HSE06, without phonons or spin–orbit coupling", "program": "dft", "known_error": "In our one test on a magnet of a 4d or 5d metal HSE06's gap was about 2 eV wider than the measured one, and in 44 magnetic insulators of 3d metals it missed by 0.7 eV on average."}, "notes": ["The least direct gap is taken within one spin.", "HSE06's band edges were sought on its k-mesh, at points where the ground state's bands lie at or near their edges, and where its own levels pointed to a narrower gap. So a place that symmetry doesn't fix is usually taken from those bands, and is only rough.", "HSE06 with spin–orbit coupling isn't set up here for magnets.", "Spin–orbit coupling, which is left out, may change this gap.", "Coordinates of k are in the reciprocal axes of the conventional cell.", "The remaining notes are on the crystal's structure and ground state.", "Without a U, r²SCAN+rVV10 can turn an insulating oxide or halide with moments into a metal.", "The magnetic orders were compared without spin–orbit coupling, which is strong on Ir, and can change which is lowest.", "r²SCAN+rVV10 can give a metal moments that are too large, or that the real one lacks, and can choose the wrong order."], "caution": "Some of these results are doubtful; see the notes after them.", "structure": {"cell": {"a": 6.66, "c": 17.992}, "sites": [["Cs", "3a", 0, 0, 0], ["Ir", "3b", 0, 0, 0.5], ["Cl", "18h", 0.1632, 0.8368, 0.4267]], "relaxed_in": "r²SCAN+rVV10", "starting_structure": "a calculated one from the Open Quantum Materials Database"}, "values": {"band_gap_eV": 0.49, "gap_type": "indirect", "valence_top_at": "near k = (0.25, 0.25, 1.5)", "conduction_bottom_at": "Γ", "least_direct_gap_eV": 0.93, "least_direct_gap_at": "Γ", "band_gap_with_spin_orbit_eV": null}, "ground_state": {"method": "r²SCAN+rVV10", "program": "dft", "energy_above_hull_meV_per_atom": 41, "band_gap_eV": 0.0, "band_gap_with_spin_orbit_eV": 0.0, "magnetic_order": "ferromagnetic"}, "notes_on_the_results": {"notes": ["Both edges belong to the minority spin.", "HSE06's state is the lower of two that were found with the d or f orbitals filled differently, by 21 meV per atom.", "The remaining notes are on the crystal's structure and ground state.", "The Ir ions lie on a symmetry axis and, by a rough count from the net moment, may have their d level partly filled. Uniform strains that split it led to no clearly lower state, but no run started from a Jahn–Teller distortion that alternates from ion to ion. So r²SCAN+rVV10 could have missed a gap that needs such a distortion, or an order of the orbitals or charges.", "Spin–orbit coupling takes the ground state's density of states at the Fermi level from 0.51 to 0.36 per eV per atom.", "By the formula's charges, its Ir has four 5d electrons, and in an octahedron spin–orbit coupling usually leaves such an ion with no moment (J = 0). So the real crystal may well have no moments on Ir, and no order of them. In our tests K₂OsBr₆ and Ba₂YIrO₆ kept their moments even with the coupling, though both are really non-magnetic (Warzanowski et al., doi:10.1103/PhysRevB.108.125120, 2023; and Hammerath et al., arXiv:1707.06027, 2017)."]}, "run_times": {"this_property": ["HSE06 single point with band energies (8 atoms, 4×4×4 k-mesh, bands at 4 k-points, spin-polarised): 2.2 min on 16 vCPUs (Intel Xeon).", "PBEsol+U single point, 3 runs (8 atoms, 16 k-points, spin-polarised): 6 to 12 s each on 4 vCPUs, summing to 24 s.", "PBEsol+U search for the lowest filling of the orbitals (8 atoms, 16 k-points, spin-polarised, light settings): 34 s on 4 vCPUs (AMD EPYC).", "PBEsol+U single point, 3 runs (8 atoms, 16 k-points, spin-polarised): 5 to 9 s each on 4 vCPUs, summing to 20 s.", "HSE06 single point with band energies, 2 runs (8 atoms, 4×4×4 k-mesh, spin-polarised): 47 s (bands at 7 k-points) and 69 s (bands at 4 k-points) on 16 vCPUs (Intel Xeon).", "Together these used 71 vCPU-minutes."]}}